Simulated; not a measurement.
{"material": "Al(001) on HfSi₂(101) (C49 structure)", "family": "metal films on silicides and a germanide", "design": {"metal": "Al(001)", "substrate": "HfSi2(101)"}, "interface": "Al(001) on HfSi₂(101) (C49 structure)", "metal_structure": "fcc", "model": "A clean film on a clean face, at 0 K. It is strained to a common cell with at least six of its atoms to a layer, and never to a smaller one or a multiple of that, even where the two lattices match, so it usually meets the face at many different sites. The work of adhesion is the work to part them, or twice the metal's surface energy if that is less. The contact angle follows from it by the Young–Dupré equation.", "method": "r²SCAN+rVV10 with PAW at 450 eV, in the DFT code. The learned potential PET-MAD searched for the face's reconstruction and the film's placing, and DFT relaxed the lowest that it found, with the ceramic's lower half held and the film's outer layers rigid. There is no dipole correction. Each material's crystal and surface energy, and an insulator's band edges, were calculated once beforehand, and aren't among this design's timed runs.", "check_against_measurements": {"summary": "No measurement of wetting was found for these crystals, so the values are unchecked. On insulating oxides and halides, the same method's changes were 0.73 J/m² off, against 0.84 for predicting none.", "properties": {}}, "work_of_adhesion_J_per_m2": 2.07, "work_to_part_J_per_m2": 2.07, "work_to_part_before_sides_relax_J_per_m2": 2.43, "work_to_part_by_PET_MAD_J_per_m2": 1.8, "given_back_as_sides_relax_J_per_m2": {"film": 0.27, "ceramic": 0.09}, "contact_angle_degrees": 43, "metal_surface_energy_J_per_m2": 1.2, "ceramic_surface_energy_mean_of_both_faces_J_per_m2": 1.95, "first_layer_above_highest_ceramic_atom_angstrom": 1.75, "first_layer_to_nearest_ceramic_atom": {"Al–Hf": {"least_angstrom": 2.72, "mean_angstrom": 3.28, "film_atoms": 18, "film_atoms_near_the_least": 10, "near_means_within_angstrom": 0.35}, "Al–Si": {"least_angstrom": 2.43, "mean_angstrom": 2.69, "film_atoms": 18, "film_atoms_near_the_least": 14, "near_means_within_angstrom": 0.35}}, "in_the_top_angstrom_of_a_cell_of_the_bare_face": "4 Si and 2 Hf", "area_angstrom2": 149.7, "film_principal_strains": [0.0524, -0.0068], "angle_as_laid_between_film_shortest_in_plane_bond_and_face_shortest_repeat_degrees": 35.2, "k_mesh": [3, 2, 1], "crystals": ["HfSi₂ is indexed in Cmcm, with a = 3.652 Å, b = 14.527 Å, c = 3.636 Å, as DFT relaxed it. It started from the Crystallography Open Database's entry 1538646, which PET-MAD relaxed first."], "structure_relaxed_by_PET_MAD": {"cell_angstrom": [[10.306, 0.0, 0.0], [0.0, 14.527, 0.0], [0.0, 0.0, 26.958]], "elements": ["Hf", "Hf", "Hf", "Hf", "Si", "Si", "Si", "Si", "Si", "Si", "Si", "Si", "Hf", "Hf", "Si", "Si", "Si", "Si", "Hf", "Hf", "Si", "Si", "Si", "Si", "Hf", "Hf", "Hf", "Hf", "Si", "Si", "Si", "Si", "Si", "Si", "Si", "Si", "Hf", "Hf", "Hf", "Hf", "Si", "Si", "Si", "Si", "Si", "Si", "Si", "Si", "Hf", "Hf", "Hf", "Hf", "Si", "Si", "Si", "Si", "Si", "Si", "Si", "Si", "Hf", "Hf", "Hf", "Hf", "Si", "Si", "Si", "Si", "Si", "Si", "Si", "Si", "Hf", "Hf", "Si", "Si", "Si", "Si", "Hf", "Hf", "Si", "Si", "Si", "Si", "Al", "Al", "Al", "Al", "Al", "Al", "Al", "Al", "Al", "Al", "Al", "Al", "Al", "Al", "Al", "Al", "Al", "Al", "Al", "Al", "Al", "Al", "Al", "Al", "Al", "Al", "Al", "Al", "Al", "Al", "Al", "Al", "Al", "Al", "Al", "Al", "Al", "Al", "Al", "Al", "Al", "Al", "Al", "Al", "Al", "Al", "Al", "Al", "Al", "Al", "Al", "Al", "Al", "Al", "Al", "Al", "Al", "Al", "Al", "Al", "Al", "Al", "Al", "Al", "Al", "Al", "Al", "Al", "Al", "Al", "Al", "Al"], "positions_angstrom": [[0.655, 8.735, 5.807], [5.808, 8.735, 5.807], [3.231, 13.056, 5.807], [8.384, 13.056, 5.807], [0.662, 13.846, 5.5], [5.815, 13.846, 5.5], [3.239, 7.946, 5.5], [8.392, 7.946, 5.5], [0.725, 3.735, 5.818], [5.878, 3.735, 5.818], [3.301, 3.53, 5.82], [8.454, 3.53, 5.82], [1.899, 1.503, 6.955], [7.052, 1.503, 6.955], [1.894, 6.382, 6.636], [7.047, 6.382, 6.636], [1.949, 10.889, 6.901], [7.102, 10.889, 6.901], [4.474, 5.761, 6.955], [9.627, 5.761, 6.955], [4.47, 0.881, 6.636], [9.623, 0.881, 6.636], [4.525, 10.902, 6.9], [9.678, 10.902, 6.9], [3.26, 8.751, 8.207], [8.413, 8.751, 8.207], [0.684, 13.039, 8.206], [5.837, 13.039, 8.206], [3.286, 13.832, 8.241], [8.439, 13.832, 8.241], [0.71, 7.957, 8.241], [5.863, 7.957, 8.241], [3.227, 3.634, 8.236], [8.38, 3.634, 8.236], [0.65, 3.629, 8.235], [5.803, 3.629, 8.235], [4.534, 1.532, 9.508], [9.687, 1.532, 9.508], [1.958, 5.732, 9.508], [7.11, 5.732, 9.508], [4.534, 6.486, 9.508], [9.687, 6.486, 9.508], [1.958, 0.777, 9.508], [7.11, 0.777, 9.508], [4.534, 10.891, 9.508], [9.687, 10.891, 9.508], [1.958, 10.899, 9.508], [7.11, 10.899, 9.508], [0.639, 8.772, 10.827], [5.79, 8.762, 10.816], [3.221, 13.009, 10.816], [8.375, 13.038, 10.857], [0.628, 13.799, 10.754], [5.772, 13.832, 10.771], [3.182, 7.957, 10.762], [8.35, 7.999, 10.778], [0.674, 3.613, 10.795], [5.839, 3.628, 10.795], [3.265, 3.644, 10.788], [8.402, 3.624, 10.829], [1.999, 1.538, 12.056], [7.165, 1.513, 12.088], [4.567, 5.752, 12.061], [9.702, 5.735, 12.039], [1.969, 6.348, 12.298], [7.147, 6.431, 12.249], [4.595, 0.904, 12.282], [9.746, 0.81, 12.25], [1.95, 10.862, 12.109], [7.099, 10.895, 12.062], [4.489, 10.882, 12.052], [9.667, 10.915, 12.122], [3.224, 8.681, 13.231], [8.354, 8.786, 13.244], [3.232, 13.87, 13.432], [8.358, 13.913, 13.643], [3.316, 3.62, 13.338], [8.438, 3.7, 13.449], [0.712, 13.047, 13.217], [5.816, 13.014, 13.232], [0.554, 7.944, 13.467], [5.786, 7.921, 13.538], [0.808, 3.76, 13.3], [5.842, 3.617, 13.321], [12.304, 15.081, 15.331], [9.971, 13.645, 15.669], [13.041, 19.314, 15.504], [10.792, 17.546, 15.613], [8.461, 16.216, 15.206], [6.269, 14.578, 15.521], [14.386, 12.902, 15.59], [13.795, 23.416, 15.94], [11.694, 21.795, 15.672], [9.118, 20.764, 14.967], [6.907, 18.68, 15.546], [14.842, 17.004, 15.376], [12.553, 25.554, 14.794], [9.906, 25.273, 14.892], [7.283, 22.648, 15.707], [15.273, 20.989, 15.461], [7.477, 26.35, 15.301], [15.561, 24.966, 14.507], [14.473, 15.006, 17.379], [12.228, 13.312, 17.486], [15.102, 18.924, 17.437], [12.814, 17.281, 17.428], [10.462, 15.675, 17.506], [8.124, 14.16, 17.497], [5.957, 12.469, 17.539], [15.725, 22.929, 17.606], [13.441, 21.27, 17.607], [11.017, 19.747, 17.371], [8.82, 18.131, 17.468], [6.538, 16.568, 17.384], [13.916, 25.514, 17.505], [11.436, 24.139, 17.149], [9.477, 22.17, 17.448], [7.136, 20.54, 17.446], [9.817, 26.276, 17.53], [7.592, 24.644, 17.488], [12.513, 15.31, 19.463], [10.223, 13.696, 19.463], [13.086, 19.346, 19.463], [10.796, 17.732, 19.463], [8.506, 16.117, 19.463], [6.215, 14.503, 19.463], [14.231, 12.889, 19.463], [13.658, 23.381, 19.463], [11.368, 21.767, 19.463], [9.078, 20.153, 19.463], [6.788, 18.538, 19.463], [14.804, 16.924, 19.463], [11.941, 25.802, 19.463], [9.651, 24.188, 19.463], [7.36, 22.574, 19.463], [15.376, 20.96, 19.463], [7.933, 26.609, 19.463], [15.949, 24.995, 19.463], [14.517, 14.907, 21.458], [12.227, 13.293, 21.458], [15.09, 18.942, 21.458], [12.8, 17.328, 21.458], [10.51, 15.714, 21.458], [8.219, 14.1, 21.458], [5.929, 12.486, 21.458], [15.662, 22.977, 21.458], [13.372, 21.363, 21.458], [11.082, 19.749, 21.458], [8.792, 18.135, 21.458], [6.502, 16.521, 21.458], [13.945, 25.398, 21.458], [11.655, 23.784, 21.458], [9.364, 22.17, 21.458], [7.074, 20.556, 21.458], [9.937, 26.205, 21.458], [7.647, 24.591, 21.458]]}, "structure_relaxed_by_DFT": {"cell_angstrom": [[10.306, 0.0, 0.0], [0.0, 14.527, 0.0], [0.0, 0.0, 26.958]], "elements": ["Hf", "Hf", "Hf", "Hf", "Si", "Si", "Si", "Si", "Si", "Si", "Si", "Si", "Hf", "Hf", "Si", "Si", "Si", "Si", "Hf", "Hf", "Si", "Si", "Si", "Si", "Hf", "Hf", "Hf", "Hf", "Si", "Si", "Si", "Si", "Si", "Si", "Si", "Si", "Hf", "Hf", "Hf", "Hf", "Si", "Si", "Si", "Si", "Si", "Si", "Si", "Si", "Hf", "Hf", "Hf", "Hf", "Si", "Si", "Si", "Si", "Si", "Si", "Si", "Si", "Hf", "Hf", "Hf", "Hf", "Si", "Si", "Si", "Si", "Si", "Si", "Si", "Si", "Hf", "Hf", "Si", "Si", "Si", "Si", "Hf", "Hf", "Si", "Si", "Si", "Si", "Al", "Al", "Al", "Al", "Al", "Al", "Al", "Al", "Al", "Al", "Al", "Al", "Al", "Al", "Al", "Al", "Al", "Al", "Al", "Al", "Al", "Al", "Al", "Al", "Al", "Al", "Al", "Al", "Al", "Al", "Al", "Al", "Al", "Al", "Al", "Al", "Al", "Al", "Al", "Al", "Al", "Al", "Al", "Al", "Al", "Al", "Al", "Al", "Al", "Al", "Al", "Al", "Al", "Al", "Al", "Al", "Al", "Al", "Al", "Al", "Al", "Al", "Al", "Al", "Al", "Al", "Al", "Al", "Al", "Al", "Al", "Al"], "positions_angstrom": [[0.655, 8.735, 5.807], [5.808, 8.735, 5.807], [3.231, 13.056, 5.807], [8.384, 13.056, 5.807], [0.662, 13.846, 5.5], [5.815, 13.846, 5.5], [3.239, 7.946, 5.5], [8.392, 7.946, 5.5], [0.725, 3.735, 5.818], [5.878, 3.735, 5.818], [3.301, 3.53, 5.82], [8.454, 3.53, 5.82], [1.899, 1.503, 6.955], [7.052, 1.503, 6.955], [1.894, 6.382, 6.636], [7.047, 6.382, 6.636], [1.949, 10.889, 6.901], [7.102, 10.889, 6.901], [4.474, 5.761, 6.955], [9.627, 5.761, 6.955], [4.47, 0.881, 6.636], [9.623, 0.881, 6.636], [4.525, 10.902, 6.9], [9.678, 10.902, 6.9], [3.26, 8.751, 8.207], [8.413, 8.751, 8.207], [0.684, 13.039, 8.206], [5.837, 13.039, 8.206], [3.286, 13.832, 8.241], [8.439, 13.832, 8.241], [0.71, 7.957, 8.241], [5.863, 7.957, 8.241], [3.227, 3.634, 8.236], [8.38, 3.634, 8.236], [0.65, 3.629, 8.235], [5.803, 3.629, 8.235], [4.534, 1.532, 9.508], [9.687, 1.532, 9.508], [1.958, 5.732, 9.508], [7.11, 5.732, 9.508], [4.534, 6.486, 9.508], [9.687, 6.486, 9.508], [1.958, 0.777, 9.508], [7.11, 0.777, 9.508], [4.534, 10.891, 9.508], [9.687, 10.891, 9.508], [1.958, 10.899, 9.508], [7.11, 10.899, 9.508], [0.651, 8.758, 10.835], [5.805, 8.755, 10.826], [3.229, 13.012, 10.829], [8.385, 13.04, 10.878], [0.636, 13.812, 10.756], [5.78, 13.832, 10.771], [3.206, 7.972, 10.763], [8.361, 7.976, 10.768], [0.678, 3.616, 10.787], [5.844, 3.631, 10.787], [3.262, 3.64, 10.78], [8.41, 3.625, 10.82], [2.01, 1.53, 12.064], [7.167, 1.513, 12.092], [4.569, 5.741, 12.074], [9.709, 5.72, 12.059], [1.991, 6.391, 12.251], [7.157, 6.433, 12.25], [4.613, 0.882, 12.273], [9.77, 0.822, 12.247], [1.963, 10.856, 12.106], [7.124, 10.878, 12.065], [4.508, 10.883, 12.074], [9.676, 10.903, 12.125], [3.251, 8.675, 13.251], [8.39, 8.744, 13.237], [3.234, 13.861, 13.423], [8.367, 13.937, 13.623], [3.315, 3.612, 13.335], [8.416, 3.69, 13.498], [0.708, 13.044, 13.216], [5.836, 13.019, 13.23], [0.583, 7.919, 13.463], [5.815, 7.97, 13.523], [0.816, 3.726, 13.307], [5.813, 3.572, 13.315], [12.272, 15.159, 15.273], [9.976, 13.656, 15.658], [12.978, 19.334, 15.465], [10.71, 17.704, 15.64], [8.431, 16.245, 15.232], [6.228, 14.637, 15.507], [14.362, 12.971, 15.574], [13.733, 23.439, 15.957], [11.631, 21.86, 15.704], [9.118, 20.648, 15.028], [6.812, 18.722, 15.53], [14.765, 17.026, 15.393], [12.526, 25.603, 14.824], [9.894, 25.194, 14.911], [7.275, 22.618, 15.688], [15.135, 21.054, 15.381], [7.518, 26.459, 15.316], [15.492, 25.035, 14.618], [14.433, 15.012, 17.372], [12.187, 13.317, 17.41], [15.052, 18.969, 17.398], [12.768, 17.315, 17.394], [10.433, 15.722, 17.416], [8.119, 14.156, 17.457], [5.929, 12.495, 17.494], [15.701, 22.954, 17.547], [13.412, 21.285, 17.562], [10.965, 19.816, 17.378], [8.744, 18.209, 17.423], [6.501, 16.59, 17.373], [13.922, 25.555, 17.438], [11.446, 24.138, 17.237], [9.411, 22.233, 17.415], [7.073, 20.564, 17.428], [9.784, 26.274, 17.479], [7.556, 24.659, 17.414], [12.485, 15.335, 19.38], [10.195, 13.721, 19.38], [13.058, 19.37, 19.38], [10.767, 17.756, 19.38], [8.477, 16.142, 19.38], [6.187, 14.528, 19.38], [14.203, 12.914, 19.38], [13.63, 23.405, 19.38], [11.34, 21.791, 19.38], [9.05, 20.177, 19.38], [6.76, 18.563, 19.38], [14.775, 16.949, 19.38], [11.912, 25.826, 19.38], [9.622, 24.212, 19.38], [7.332, 22.598, 19.38], [15.348, 20.984, 19.38], [7.905, 26.634, 19.38], [15.92, 25.019, 19.38], [14.489, 14.931, 21.375], [12.199, 13.317, 21.375], [15.062, 18.966, 21.375], [12.771, 17.352, 21.375], [10.481, 15.738, 21.375], [8.191, 14.124, 21.375], [5.901, 12.51, 21.375], [15.634, 23.002, 21.375], [13.344, 21.388, 21.375], [11.054, 19.774, 21.375], [8.763, 18.16, 21.375], [6.473, 16.545, 21.375], [13.916, 25.423, 21.375], [11.626, 23.809, 21.375], [9.336, 22.195, 21.375], [7.046, 20.581, 21.375], [9.908, 26.23, 21.375], [7.618, 24.616, 21.375]]}, "run_times": ["search of a film's placings with PET-MAD (156 atoms): 130 s on 16 vCPUs (Intel Xeon).", "r²SCAN+rVV10 relaxation of a slab, 5 runs (72 to 156 atoms): 29 to 877 s each on 16 vCPUs (AMD EPYC, Intel Xeon)."]}